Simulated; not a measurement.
{"formula": "CdAs2", "space_group": "I4_122", "property": "core-level binding energy in X-ray photoemission", "of": {"line": "As 3d5/2"}, "method": {"name": "HSE06 without the valence electrons' spin–orbit coupling, with a core electron taken out of one atom in a supercell of 24 atoms, and the valence electrons relaxed (ΔSCF)", "program": "dft", "known_error": "In our tests without moments, this calculation in HSE06 put 15 measured lines of elements past Ti too low by 0.4 to 2.8 eV, so only differences between one element's crystals should be set against measurements."}, "notes": ["The hole leaves the supercell charged. The DFT code adds 0.20 eV for its periodic images, with the electrons' permittivity of 11.7 to 14.0 that it gives in r²SCAN.", "Counted from the valence band's top, an energy tells as much of that top as of the atom's charge, and a spectrum that is counted from the Fermi level would lie higher.", "The energies are the calculation's own, with no measured line to set their scale. In the supercell, the DFT code's search for a lower state of the electrons was off. Satellites, vibrations and surfaces are left out."], "caution": "The crystal's structure or ground state is in some doubt; see the notes after the results.", "structure": {"cell": {"a": 7.981, "c": 4.691}, "sites": [["Cd", "4a", 0, 0, 0], ["As", "8f", 0.4396, 0.25, 0.125]], "relaxed_in": "r²SCAN+rVV10", "starting_structure": "a calculated one from the Materials Project"}, "values": {"binding_energy_from_the_valence_band_top_eV": 40.1, "counted_from": "the valence band's top"}, "ground_state": {"method": "r²SCAN+rVV10", "program": "dft", "energy_above_hull_meV_per_atom": 0, "magnetic_order": "none"}, "notes_on_the_results": {"notes": ["The same calculation in plain r²SCAN gives 41.17 eV. Part of that difference is the core's own, and alike in all of the element's crystals.", "The remaining notes are on the crystal's structure and ground state.", "At its size, the gap in r²SCAN+rVV10 is typically 20 to 40% too narrow, by our tests, and can be under half the real one."]}, "run_times": {"this_property": ["HSE06 single point (6 atoms, 108 k-points): 33 s on 16 vCPUs (Intel Xeon).", "r²SCAN DFPT permittivity and Born charges with their ground state (6 atoms, 256 k-points, 11×11×11 k-mesh for the density and further k-points of its own for the field's response): 53 s on 16 vCPUs (AMD EPYC).", "pydefect, image-charge correction: 2 s on 4 vCPUs (AMD EPYC).", "HSE06 ΔSCF core-level binding energy from a ground state and a spin-polarised core-hole run (24 atoms, 3×3×3 k-mesh): 12 min on 32 vCPUs (AMD EPYC).", "r²SCAN+rVV10 single point (6 atoms, 108 k-points): 9 s on 4 vCPUs (AMD EPYC).", "r²SCAN single point (6 atoms, 108 k-points): 7 s on 4 vCPUs (AMD EPYC).", "r²SCAN ΔSCF core-level binding energy from a ground state and a spin-polarised core-hole run (24 atoms, 3×3×3 k-mesh): 57 s on 16 vCPUs (AMD EPYC).", "Together these used 7.1 vCPU-hours."]}}